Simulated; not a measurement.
{"material": "amorphous SiO₂/largely crystalline HfO₂ with an oxide layer of 50% Al and 50% In", "family": "dipole layers between amorphous silica and largely crystalline hafnia", "design": {"dopant": "Al", "codopant": "In", "share": 50}, "added_cations_1e14_per_cm2": {"Al": 3.63, "In": 3.63}, "method": "Learned potentials made this structure. NEP89 quenched the two films, and PET-MAD relaxed them, and then, with every mass set to 25 u, melted the middle of the stack at 5000 K, held it at 3200 K for 4.5 ps, cooled it to 1400 K in 9 ps and then to 100 K, and relaxed it. r²SCAN at 500 eV (PAW, Γ point, dipole correction) then relaxed it for up to 12 steps, towards 0.12 eV/Å. Atoms tagged 0 stayed where the potentials put them, and those tagged 2 moved as one body. The undoped stacks' and crystalline oxides' values were calculated beforehand in the DFT code, with the same PAW files. A threshold shift is the vacuum step of a blank, which is the same stack with a layer of HfO₂, less this stack's.", "check_against_measurements": "This method missed its check: for six elements, differences between mean shifts were 0.32 V off, where 0.25 was allowed and predicting no change gives 0.44. That supports a large change's direction, and not its size. The other quantities are unchecked. Measured with Al alone, in other stacks: +40 mV for each 10¹⁴/cm² (Suarez-Segovia et al., IEEE Electron Device Letters), and +0.12 V for 0.56 nm of its oxide (Zheng et al., IEEE Transactions on Electron Devices, 2022). No measured shift was compared for In.", "limits": "There is no silicon channel, gate metal or fixed charge, and the layer was put at the interface by hand. The potentials have no explicit long-range electrostatics. PET-MAD's energies favour large dipoles more than r²SCAN's do, so it probably exaggerates differences between layers. The slab's free faces can set its gap. The melt's height is fixed by an assumed volume for each oxide, which the added thickness mostly repeats.", "note": "This is one small glass. Its step scatters from glass to glass by 0.6 to 1.2 V, depending on the layer, so only the mean of many is a prediction. A state's shares are as the DFT code divides it among the atoms, and another division would give other shares.", "zero_of_the_shifts": "The blank only adds HfO₂ to HfO₂, which should shift nothing, yet its vacuum step lies 0.26 ± 0.05 V from that of the stack with no layer, for an unknown cause. So the zero of these shifts is unsure by about that much, and those from the blank were mostly more negative than the measured ones.", "threshold_shift_of_all_cells_V": {"mean": 0.037, "standard_error": 0.075, "cells": 128, "mean_from_the_stack_with_no_layer": 0.302}, "r2SCAN": {"vacuum_step_hafnia_less_silica_eV": -1.918, "slab_gap_eV": 3.238, "highest_filled_state_shares": {"O": 0.95, "Si": 0.03, "Hf": 0.0, "Al": 0.0, "In": 0.02}, "lowest_empty_state_shares": {"O": 0.55, "Si": 0.03, "Hf": 0.02, "Al": 0.03, "In": 0.36}, "threshold_shift_V": 0.503, "largest_force_left_eV_per_angstrom": 0.408, "dopants": {"Al": {"effective_coordination_number": 4.66, "oxygen_bond_angstrom": 1.826, "share_of_its_oxygens_on_Si": 0.44, "share_of_its_oxygens_on_Hf": 0.56}, "In": {"effective_coordination_number": 4.62, "oxygen_bond_angstrom": 2.13, "share_of_its_oxygens_on_Si": 0.62, "share_of_its_oxygens_on_Hf": 0.25}}, "Si_O_Si_bridges": 39, "oxygens_on_one_Si": 18, "O_O_bonds": 0}, "structure_from_the_learned_potentials": {"cell_angstrom": [10.5, 10.5, 28.0], "elements": "O O O O O Si Si O Si Si Si O Si Si O O O Si O Si Si O O Si Si Si O O O O O Si O O O O O O O O Si O O O Si O O O O O O O O Si O O O Si Si O Si Si Si O Si O Si O O O O O Hf O O O Hf O Hf O O O O O O O Hf O O O Hf Hf O O O O Hf O O O O O O Hf Hf O Hf O Hf O O Hf O O Hf Hf O O Hf O Hf O Hf O Hf O Hf O O Hf O Hf O O Hf O O O O O O O Hf Hf O O O O O Al In In O O In O Al In Al O O O O Al", "tags": "10101100000011110010110100110001001100111010000101011100101101001011011021122222121211221221222121211111111222211122211221121112221212122121121111111111111111111111", "positions_angstrom": [[2.144, 8.254, 13.558], [6.463, 9.793, 5.0], [6.938, 3.402, 11.029], [7.145, 3.904, 5.381], [8.35, 5.553, 14.892], [9.295, 0.851, 8.734], [5.062, 9.721, 5.838], [4.737, 3.018, 5.924], [2.286, 0.317, 5.918], [1.471, 7.931, 7.187], [6.609, 5.971, 8.273], [3.157, 4.156, 7.654], [2.481, 5.616, 11.567], [0.988, 7.997, 12.465], [1.265, 8.281, 8.775], [2.155, 4.3, 12.432], [5.326, 6.929, 7.899], [5.747, 4.28, 6.116], [3.704, 6.53, 12.037], [3.699, 2.698, 7.114], [0.948, 9.549, 9.752], [3.929, 1.5, 11.229], [3.79, 0.089, 5.282], [7.236, 5.415, 13.656], [8.681, 3.822, 5.949], [6.807, 9.943, 8.267], [0.959, 9.012, 11.266], [6.715, 0.81, 11.354], [4.597, 8.189, 5.728], [6.177, 4.528, 7.667], [0.676, 4.201, 8.293], [2.392, 1.499, 10.781], [8.748, 3.639, 7.569], [8.982, 10.395, 5.061], [9.138, 4.663, 10.004], [6.8, 5.818, 9.862], [1.889, 9.407, 6.63], [8.011, 6.479, 7.553], [9.715, 2.21, 9.497], [7.643, 0.826, 8.63], [2.162, 4.143, 8.962], [4.516, 2.015, 8.333], [9.647, 3.08, 12.846], [9.978, 0.842, 7.277], [9.97, 1.032, 5.661], [5.452, 10.163, 7.377], [8.366, 7.775, 5.238], [2.142, 2.814, 9.841], [2.732, 6.909, 6.935], [4.933, 1.822, 15.447], [0.962, 0.732, 5.054], [6.571, 0.088, 16.512], [1.411, 1.418, 12.051], [5.57, 0.378, 15.116], [9.45, 2.54, 5.302], [2.49, 1.681, 6.791], [8.012, 5.498, 12.216], [7.912, 9.303, 5.579], [6.526, 9.664, 11.36], [6.512, 9.284, 9.725], [9.066, 6.73, 6.293], [7.711, 4.822, 10.765], [4.341, 6.862, 6.589], [4.889, 5.607, 5.684], [8.939, 9.429, 13.242], [9.337, 5.275, 5.611], [9.739, 3.698, 8.844], [5.299, 9.026, 12.153], [0.046, 7.358, 6.623], [2.531, 5.374, 9.952], [6.931, 3.831, 14.017], [7.828, 9.237, 7.213], [9.516, 9.282, 21.46], [6.493, 4.122, 16.865], [8.585, 9.259, 14.854], [0.129, 0.532, 21.18], [6.848, 7.531, 22.551], [5.696, 2.282, 22.99], [4.257, 2.28, 21.47], [2.888, 9.273, 22.933], [3.962, 4.14, 17.365], [0.444, 5.782, 22.996], [8.46, 2.122, 15.452], [5.697, 5.785, 22.99], [0.665, 6.072, 14.789], [9.175, 2.256, 19.305], [6.848, 4.032, 22.556], [2.887, 5.776, 22.944], [1.149, 0.624, 17.586], [0.13, 4.03, 21.183], [9.513, 2.282, 21.463], [2.693, 7.432, 18.947], [2.851, 0.53, 20.985], [5.377, 4.03, 21.174], [2.888, 2.272, 22.949], [9.148, 0.358, 17.121], [9.515, 5.782, 21.459], [6.708, 5.658, 18.973], [0.444, 2.279, 23.0], [0.653, 2.127, 14.939], [6.658, 2.138, 18.585], [3.72, 2.274, 19.226], [1.555, 5.903, 18.658], [5.035, 2.409, 17.373], [0.079, 9.339, 17.673], [6.76, 9.356, 18.89], [4.485, 7.673, 13.491], [5.378, 7.528, 21.165], [4.259, 5.778, 21.47], [2.854, 7.518, 20.984], [8.135, 2.286, 22.928], [7.897, 7.445, 18.818], [10.034, 8.181, 13.231], [9.182, 7.788, 17.335], [1.596, 7.527, 22.569], [1.595, 4.027, 22.576], [8.104, 4.032, 20.971], [1.537, 9.092, 19.007], [5.274, 5.803, 17.588], [8.104, 0.536, 20.971], [6.845, 0.532, 22.553], [9.152, 5.756, 19.346], [2.749, 0.403, 18.852], [8.135, 9.282, 22.921], [2.54, 4.182, 18.841], [3.99, 7.514, 17.442], [7.936, 0.57, 18.884], [2.852, 4.02, 20.992], [0.445, 9.28, 22.997], [4.261, 9.278, 21.462], [1.225, 3.19, 17.875], [1.597, 0.528, 22.571], [9.123, 3.9, 17.046], [0.132, 7.532, 21.175], [8.104, 4.075, 18.788], [5.697, 9.282, 22.983], [8.136, 5.786, 22.923], [9.297, 9.354, 19.345], [8.106, 7.53, 20.968], [6.49, 7.44, 17.213], [4.091, 5.795, 19.35], [5.375, 0.532, 21.168], [10.433, 2.206, 16.751], [5.272, 9.132, 17.498], [7.892, 9.083, 12.082], [9.45, 0.459, 13.117], [6.839, 0.594, 14.097], [6.109, 6.523, 13.764], [4.818, 9.445, 15.092], [1.982, 7.284, 15.096], [9.527, 7.246, 15.404], [5.498, 2.059, 10.092], [4.175, 0.456, 17.481], [1.025, 6.465, 11.889], [7.648, 2.154, 12.807], [1.005, 8.265, 16.21], [8.086, 0.386, 15.57], [0.357, 4.675, 13.318], [7.854, 3.797, 15.703], [2.006, 0.256, 9.731], [4.057, 9.274, 19.328], [3.61, 6.76, 15.052], [9.91, 10.075, 9.504], [0.243, 1.697, 13.264]]}, "structure_after_r2SCAN": {"cell_angstrom": [10.5, 10.5, 28.0], "elements": "O O O O O Si Si O Si Si Si O Si Si O O O Si O Si Si O O Si Si Si O O O O O Si O O O O O O O O Si O O O Si O O O O O O O O Si O O O Si Si O Si Si Si O Si O Si O O O O O Hf O O O Hf O Hf O O O O O O O Hf O O O Hf Hf O O O O Hf O O O O O O Hf Hf O Hf O Hf O O Hf O O Hf Hf O O Hf O Hf O Hf O Hf O Hf O O Hf O Hf O O Hf O O O O O O O Hf Hf O O O O O Al In In O O In O Al In Al O O O O Al", "tags": "10101100000011110010110100110001001100111010000101011100101101001011011021122222121211221221222121211111111222211122211221121112221212122121121111111111111111111111", "positions_angstrom": [[2.043, 8.097, 13.673], [6.463, 9.793, 5.0], [6.964, 3.414, 10.86], [7.145, 3.904, 5.381], [8.066, 5.481, 14.712], [9.312, 0.838, 8.74], [5.062, 9.721, 5.838], [4.737, 3.018, 5.924], [2.286, 0.317, 5.918], [1.471, 7.931, 7.187], [6.609, 5.971, 8.273], [3.157, 4.156, 7.654], [2.366, 5.601, 11.526], [0.89, 7.886, 12.537], [1.258, 8.263, 8.787], [2.229, 4.256, 12.382], [5.326, 6.929, 7.899], [5.747, 4.28, 6.116], [3.544, 6.613, 11.907], [3.699, 2.698, 7.114], [0.94, 9.486, 9.813], [3.964, 1.455, 11.205], [3.79, 0.089, 5.282], [7.065, 5.5, 13.391], [8.681, 3.822, 5.949], [6.807, 9.943, 8.267], [0.922, 8.924, 11.34], [6.728, 0.781, 11.243], [4.597, 8.189, 5.728], [6.177, 4.528, 7.667], [0.676, 4.201, 8.293], [2.427, 1.464, 10.754], [8.748, 3.639, 7.569], [8.982, 10.395, 5.061], [9.164, 4.713, 9.929], [6.785, 5.857, 9.85], [1.889, 9.407, 6.63], [8.011, 6.479, 7.553], [9.728, 2.208, 9.492], [7.66, 0.811, 8.637], [2.152, 4.116, 8.944], [4.516, 2.015, 8.333], [9.578, 3.072, 12.54], [9.978, 0.842, 7.277], [9.97, 1.032, 5.661], [5.452, 10.163, 7.377], [8.366, 7.775, 5.238], [2.172, 2.767, 9.801], [2.732, 6.909, 6.935], [4.316, 1.858, 14.942], [0.962, 0.732, 5.054], [5.941, 0.256, 16.212], [1.446, 1.422, 12.032], [5.028, 0.447, 14.713], [9.45, 2.54, 5.302], [2.49, 1.681, 6.791], [8.0, 5.567, 12.085], [7.912, 9.303, 5.579], [6.496, 9.641, 11.297], [6.498, 9.235, 9.687], [9.066, 6.73, 6.293], [7.742, 4.842, 10.667], [4.341, 6.862, 6.589], [4.889, 5.607, 5.684], [8.862, 9.371, 13.197], [9.337, 5.275, 5.611], [9.746, 3.69, 8.826], [5.217, 9.025, 12.038], [0.046, 7.358, 6.623], [2.441, 5.365, 9.924], [6.579, 3.944, 13.619], [7.828, 9.237, 7.213], [8.631, 9.35, 20.924], [5.833, 4.082, 16.333], [8.355, 9.422, 14.748], [-0.756, 0.6, 20.645], [5.962, 7.599, 22.015], [4.811, 2.349, 22.454], [3.371, 2.348, 20.935], [2.003, 9.341, 22.397], [3.172, 4.16, 16.811], [-0.441, 5.85, 22.46], [8.027, 2.142, 14.89], [4.811, 5.853, 22.454], [0.734, 5.83, 14.887], [8.328, 2.289, 18.851], [5.963, 4.1, 22.02], [2.002, 5.844, 22.408], [0.469, 0.507, 16.846], [-0.756, 4.098, 20.648], [8.628, 2.35, 20.927], [1.682, 7.529, 18.383], [1.966, 0.598, 20.449], [4.491, 4.098, 20.638], [2.002, 2.34, 22.413], [8.451, 0.555, 16.785], [8.63, 5.85, 20.923], [5.874, 5.7, 18.306], [-0.441, 2.347, 22.464], [0.359, 2.388, 14.671], [5.83, 2.268, 18.189], [3.006, 2.352, 18.75], [0.701, 5.865, 18.109], [4.307, 2.485, 16.873], [-0.768, 9.384, 17.227], [5.887, 9.416, 18.475], [4.35, 7.717, 13.321], [4.492, 7.596, 20.629], [3.374, 5.846, 20.934], [1.969, 7.586, 20.449], [7.25, 2.353, 22.392], [7.033, 7.46, 18.297], [9.934, 8.095, 13.325], [8.447, 7.741, 16.9], [0.711, 7.595, 22.034], [0.709, 4.095, 22.04], [7.219, 4.1, 20.435], [0.612, 9.258, 18.653], [4.404, 5.893, 16.836], [7.219, 0.604, 20.435], [5.96, 0.6, 22.018], [8.289, 5.81, 18.835], [1.908, 0.538, 18.307], [7.25, 9.35, 22.385], [1.819, 4.25, 18.363], [2.961, 7.673, 16.8], [7.067, 0.648, 18.384], [1.966, 4.087, 20.456], [-0.44, 9.347, 22.461], [3.376, 9.346, 20.926], [0.544, 2.902, 17.759], [0.711, 0.596, 22.036], [8.474, 3.811, 16.697], [-0.753, 7.6, 20.64], [7.238, 4.109, 18.305], [4.811, 9.35, 22.448], [7.251, 5.853, 22.387], [8.417, 9.426, 18.813], [7.221, 7.597, 20.433], [5.595, 7.585, 16.74], [3.225, 5.956, 18.725], [4.489, 0.6, 20.633], [9.833, 2.207, 16.388], [4.451, 9.253, 17.072], [7.822, 9.007, 12.036], [9.435, 0.357, 12.931], [6.361, 0.568, 13.8], [6.026, 6.679, 13.51], [4.307, 9.484, 14.777], [1.995, 7.174, 15.248], [9.475, 6.868, 15.346], [5.509, 2.067, 10.043], [3.395, 0.578, 16.979], [0.919, 6.374, 11.944], [7.575, 2.216, 12.613], [0.527, 8.052, 16.21], [7.509, 0.423, 15.225], [0.535, 4.34, 13.481], [7.308, 3.794, 15.306], [2.026, 0.172, 9.786], [3.142, 9.334, 18.763], [3.655, 6.422, 14.921], [9.928, 10.075, 9.541], [0.082, 1.665, 12.997]]}, "run_times": ["melt and quench of 2 cells with the learned potential PET-MAD, 64 runs (164 atoms): 1,983 to 5,738 s each on 4 vCPUs (AMD EPYC, Intel Xeon).", "r²SCAN relaxation, 128 runs (164 atoms): 97 to 1,461 s each on 16 vCPUs (AMD EPYC, Intel Xeon).", "HSE06 single point, 4 runs (164 atoms): 412 to 609 s each on 16 vCPUs (AMD EPYC)."]}